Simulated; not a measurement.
{"formula": "Ti2Ni9Sb", "space_group": "P4/mmm", "property": "optical response and colour of a metal", "method": {"name": "r²SCAN", "program": "dft", "known_error": "In our tests on 21 metals, its reflectance near 633 nm missed the measured one by 4 percentage points in the median, but by 19 to 28 in copper, TiN and AuAl₂, and in an earlier test by 38 in VN."}, "notes": ["The spectrum is that of independent particles, without local fields or spin–orbit coupling. The free electrons' damping isn't calculated, but taken as 0.1 eV. The transitions between bands are smeared by 0.1 eV, and their lifetimes, which would smooth peaks and dips, are left out.", "A reflectance is a flat surface's at normal incidence, and the colour is that of its mirror reflection in daylight. They and ε are means over polarisations. The film is free-standing and has that mean ε, and the sunlight is AM1.5G. The sphere is far smaller than the wavelength, and a value for a range is a mean over photon energy.", "The lowest plasmon is taken as the first energy at which ε₁ rises through zero with an ε₂ under 2, or under 5 if that zero is sharp. The strongest peak of energy loss can lie far higher. Over 8 eV ε₁ often grazes zero, so the plasmon can be many eV wide, and another zero could have counted. Its energy hasn't been tested against measurement."], "structure": {"cell": {"a": 3.618, "c": 10.809}, "sites": [["Ti", "2g", 0, 0, 0.3376], ["Ni", "1c", 0.5, 0.5, 0], ["Ni", "2e", 0, 0.5, 0.5], ["Ni", "2h", 0.5, 0.5, 0.3366], ["Ni", "4i", 0, 0.5, 0.1757], ["Sb", "1a", 0, 0, 0]], "relaxed_in": "r²SCAN", "starting_structure": "a calculated one from the Alexandria database"}, "values": {"unscreened_plasma_energy_of_free_electrons_eV": 2.01, "least_unscreened_plasma_energy_over_polarisations_eV": 1.45, "polarisation_of_plasmon_and_onset": "across c", "lowest_plasmon_eV": 15.19, "interband_onset_eV": null, "reflectance_percent": {"450 nm": 62, "550 nm": 62, "633 nm": 64, "650 nm": 64}, "permittivity_at_633_nm": {"ε1": -2.1, "ε2": 37}, "interband_ε2": {"0.5 eV": 25, "0.75 eV": 53, "1 eV": 43, "1.25 eV": 52, "1.5 eV": 56, "2 eV": 35, "3 eV": 19, "5 eV": 7.8}, "plasmonic_quality_−ε1/ε2_at_633_nm": 0.06, "colour_CIELAB": {"L*": 83, "a*": 1, "b*": 0, "C*": 1}, "sunlight_absorbed_by_an_opaque_piece_percent": 37, "daylight_through_a_10_nm_film_percent": 13, "width_of_hyperbolic_range_eV": 0.0, "absorption_of_a_small_sphere_in_water_um2_per_um3": {"400 to 700 nm": 10, "700 to 1350 nm": 2.4}, "mean_interband_ε2_from_800_to_2500_nm": 48}, "ground_state": {"method": "r²SCAN", "program": "dft", "energy_above_hull_meV_per_atom": 19, "magnetic_order": "none"}, "notes_on_the_results": {"notes": ["The free electrons' plasma energy is 2.01 eV (2.2 across c and 1.5 along c). The plasmon is given for light polarised across c, where the crystal conducts best. That polarisation's ε₁ first rises through zero at 0.25 eV, but with an ε₂ of 47 that is too damped to count as a plasmon. The lowest zero that is sharp, or has little loss, is the plasmon at 15.19 eV.", "Up to 8 eV, the mean ε₂ of the transitions between bands has local peaks of 51 at 0.8 eV and 65 at 1.4 eV. For light polarised across c, the ε₂ of the transitions between bands is already over 1 at 0.3 eV, the lowest energy that is looked at, so no onset is given. A clear window, in which it stays under 1 just above the plasmon, is looked for only where the plasmon lies under 5 eV.", "At 633 nm, depending on the polarisation, it reflects 65% across c and 62% along c, a contrast of 3 points.", "The absorption of a small sphere of it in water has no strong, clear peak between 0.5 and 5 eV, but rises to 68 μm² per μm³ by 5 eV. The sphere's plasmon needs ε₁ near −3.5 and a small ε₂.", "From 1.44 eV to 1.92 eV, ε₁ is negative for one polarisation and positive for another. But to count as hyperbolic it has to be larger in size than ε₂ in both, and no such range is 0.05 eV wide. Within that stretch it comes nearest at 1.76 eV, where ε is 6.0 + 40i across c and −9.0 + 38i along c."]}, "run_times": {"this_property": ["r²SCAN single point with independent-particle optics (12 atoms, 432 k-points, 203 bands, k·p interpolation between the k-points): 2.1 min on 4 vCPUs (AMD EPYC)."]}}